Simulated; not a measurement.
{"formula": "YTaO4", "space_group": "P2/c", "property": "the gap in a hybrid whose exact exchange follows the crystal's screening at every distance", "method": {"name": "a range-separated dielectric-dependent hybrid, starting from the crystal as relaxed in r²SCAN", "program": "dft", "run_in": "DD-RSH-CAM with spin–orbit coupling", "in_general": "DD-RSH-CAM (Chen et al., 2018, Phys. Rev. Materials 2, 073803) has full exact exchange at short range, and at long range a share 1/ε∞, by r²SCAN. Elements beyond Ni bring spin–orbit coupling, except beside some lanthanides. Zero-point motion is omitted. On 37 semiconductors without O or Cu, at measured cells, its mean error was 0.16 eV, and plain HSE06's 0.22. Many oxides' gaps are 0.5 to 1 eV too wide. The DFT code gives the permittivity, the screening and the levels. Our own scripts fit the range, and find the band edges, taking levels between the k-mesh's points from a like hybrid of shorter range.", "caveats": ["Where a band edge is made of d levels whose shell isn't full, DD-RSH-CAM's gap can be far too wide: by 1 to 3 eV in the monoxides from MnO to NiO (Liu et al., 2020, J. Phys.: Condens. Matter 32, 015502). In our tests it is 0.7 eV too wide in TiO₂, whose shell is empty, and in LiCoO₂, whose cobalt has no moment, it is 6.5 eV where HSE06 gives 4.2."]}, "notes": ["The DFT code calculated the crystal as relaxed in r²SCAN, with no atom moved, and made its orbitals self-consistent in the dielectric-dependent hybrid DD-RSH-CAM. Here its share of exact exchange falls from 100% at short range to 23.3% at long range, and the rest is PBE's. The share is half way down when two electrons are 0.33 Å apart.", "Where a band edge is made of d levels whose shell isn't full, DD-RSH-CAM's gap can be far too wide: by 1 to 3 eV in the monoxides from MnO to NiO (Liu et al., 2020, J. Phys.: Condens. Matter 32, 015502). In our tests it is 0.7 eV too wide in TiO₂, whose shell is empty, and in LiCoO₂, whose cobalt has no moment, it is 6.5 eV where HSE06 gives 4.2."], "values": {"band_gap_by_DD-RSH-CAM_in_eV": 6.92, "excess_of_the_least_direct_gap_over_the_band_gap_by_DD-RSH-CAM_in_eV": 0.45, "electronic_permittivity_by_r²SCAN": 4.3, "inverse_range_of_the_screening_in_Å⁻¹": 1.46}, "structure": {"cell": {"a": 5.115, "b": 5.459, "c": 5.305, "beta": 96.46}, "sites": [["Y", "2e", 0, 0.234, 0.25], ["Ta", "2f", 0.5, 0.6947, 0.25], ["O", "4g", 0.2512, 0.0841, 0.5994], ["O", "4g", 0.2683, 0.4367, 0.9925]], "relaxed_in": "r²SCAN", "starting_structure": "a measured one from the Crystallography Open Database"}, "notes_on_the_results": {"notes": ["The share at long range is the inverse of the electronic permittivity, which by perturbation theory in r²SCAN is 4.30, the mean of the principal values 4.17, 4.20 and 4.53.", "The inverse range, μ = 1.46 Å⁻¹, is fitted to the screening, as calculated at 618 wavevectors in the random-phase approximation on r²SCAN's bands.", "Band gap in DD-RSH-CAM, with spin–orbit coupling: 6.92 eV, indirect, from Γ to a point near k = (0.35, 0.5, 0.37). The least direct gap is 7.36 eV, at a point near k = (0.27, 0.29, 0.29). Without the coupling the band gap is 6.93 eV. Here k is in the reciprocal axes of the conventional cell."]}, "run_times": {"this_calculation": ["r²SCAN DFPT permittivity and Born charges with their ground state (12 atoms, 72 k-points, further k-points of its own for the field's response): 8 s on 16 vCPUs (AMD EPYC).", "RPA@r²SCAN dielectric matrix at one q-point with its ground state (12 atoms, 4 k-points, 1,321 empty bands, 150 eV screening cutoff): 19 s on 16 vCPUs (AMD EPYC).", "DD-RSH-CAM single point (12 atoms, 40 k-points): 31 s on 16 vCPUs (AMD EPYC).", "DD-RSH-CAM's screened stand-in single point with band energies (12 atoms, 40 k-points, bands at 8 k-points): 1.7 min on 16 vCPUs (AMD EPYC).", "r²SCAN+SOC single point with band energies (12 atoms, 48 k-points, with a search for the band edges over many further k-points): 11 s on 16 vCPUs (AMD EPYC).", "DD-RSH-CAM+SOC single point (12 atoms, 40 k-points): 2.4 min on 16 vCPUs (AMD EPYC).", "DD-RSH-CAM's screened stand-in+SOC single point with band energies (12 atoms, 40 k-points, bands at 3 k-points): 3.0 min on 16 vCPUs (AMD EPYC).", "Together these used 2.2 vCPU-hours."]}}